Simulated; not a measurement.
{"formula": "Ca2ScAlS5", "space_group": "Cmc2_1", "property": "large polarons", "method": {"name": "r²SCAN, by Fröhlich's model and Feynman's solution of it, from the band masses, the Born charges and the vibrations at Γ", "program": "dft", "known_error": "In our tests on six simple semiconductors and halides, the electrons' coupling lay within 20% of the value that follows from measurements in five (listed by Devreese, arXiv:cond-mat/0004497) and was half of it in CuCl (whose measured phonon we took from memory), and holes, edges of d or f bands and compounds of Pb, Bi or Po weren't tested."}, "notes": ["Masses are in electron masses, at the polar phonons' energy from each band edge, and α is the Fröhlich coupling. The model leaves out short-range forces, which can trap a carrier whatever its α.", "Here k is in the reciprocal vectors of the cell that is given.", "The remaining notes are on the crystal's structure and ground state.", "The gap in r²SCAN is typically 20 to 30% too narrow, by our tests."], "structure": {"cell": {"a": 3.767, "b": 16.714, "c": 12.063}, "sites": [["Ca", "4a", 0, 0.1108, 0], ["Ca", "4a", 0, 0.131, 0.3512], ["Sc", "4a", 0, 0.2111, 0.6424], ["Al", "4a", 0, 0.4412, 0.2402], ["S", "4a", 0, 0.0476, 0.6347], ["S", "4a", 0, 0.2879, 0.9995], ["S", "4a", 0, 0.311, 0.2926], ["S", "4a", 0, 0.3583, 0.6694], ["S", "4a", 0, 0.4973, 0.9006]], "relaxed_in": "r²SCAN", "starting_structure": "a calculated one from the Alexandria database"}, "values": {"electron_frohlich_coupling": 1.95, "electron_polaron_binding_meV": 75, "electron_polaron_mass_m_e": 0.96, "hole_frohlich_coupling": 2.62, "hole_polaron_binding_meV": 102, "hole_polaron_mass_m_e": 2.7, "mean_longitudinal_polar_phonon_meV": 38}, "ground_state": {"method": "r²SCAN", "program": "dft", "energy_above_hull_meV_per_atom": 28, "magnetic_order": "none"}, "notes_on_the_results": {"notes": ["ε∞ is 5.45 and ε₀ is 15.4, and 1/ε∞ − 1/ε₀, as a mean over directions, is 0.119. The longitudinal polar modes that screen most lie between 17 and 56 meV. One mean stands for them only roughly.", "Electrons, at the zone-boundary point k = (0, 1, 0): the conductivity mass is 0.63, and α uses ⟨√m⟩² = 0.69. Summed over the polar modes, α is 1.95, and with a mean phonon of 37 meV the length √(ħ/2mω) is 12.1 Å. The polaron is bound by 74.6 meV, and its mass is 0.96. With the band's anisotropy, the coupling adds to the polaron's mass, to first order, as α = 2.22 would in a round band. By direction and band, the masses run from about 0.35 to 1.9 or more, so one mass stands for them only roughly.", "Holes, at Γ: the conductivity mass is 1.5, and α uses ⟨√m⟩² = 1.3, over 2 bands. Summed over the polar modes, α is 2.62, and with a mean phonon of 38 meV the length √(ħ/2mω) is 8.9 Å. The polaron is bound by 102 meV, and its mass is 2.7. The bands' mixing, which is left out, would make the polaron heavier. By direction and band, the masses run from about 0.28 to 2.6 or more, so one mass stands for them only roughly.", "Each band within 0.12 eV of an edge is calculated out to 0.4 Å⁻¹ from it, and interpolated smoothly between the calculated directions. The conductivity mass is from the carriers' mean squared speed in those bands, by Boltzmann's weights. Their kT is set to two fifths of the phonons' energy, so that a parabolic band's current would be carried at that energy.", "For the coupling and the range of masses, a band is taken as a parabola in each direction, which understates α and the polaron's mass where it flattens further out. Where it doesn't reach the phonons' energy, the parabola is fitted where it comes nearest to that, and is rough. In the coupling, a split-off band counts by its Boltzmann factor at 300 K, or is left out if it's over 0.04 eV away and flat in some direction. A polaron's mass is the conductivity mass times the factor that Feynman's whole solution gives for the ellipsoid that best fits its band."]}, "run_times": {"this_property": ["r²SCAN DFPT Γ-point phonons, permittivity and Born charges with their ground state (18 atoms, 81 k-points, further k-points of its own for the field's response): 2.4 min on 16 vCPUs (Intel Xeon).", "r²SCAN single point with band energies, 2 runs (18 atoms, 24 k-points, bands at 56 k-points): 23 s each on 16 vCPUs (Intel Xeon).", "Together these used 51 vCPU-minutes."]}}